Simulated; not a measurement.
{"formula": "MnInSn2Se4", "space_group": "P2/m", "property": "Mössbauer parameters", "of": {"nucleus": "119Sn"}, "method": {"name": "r²SCAN+rVV10", "program": "dft", "known_error": "In our tests its isomer shifts missed 27 measured ones by 0.12 mm/s on average, and its splittings were typically a quarter off, and too large for tin(II)."}, "notes": ["The parameters are for atoms at rest. Velocities are for the γ ray of 23.87 keV. The splitting has the sign of eQVzz, for the excited level's tabulated quadrupole moment Q of −132 mb (Stone, IAEA, INDC(NDS)-0833, 2021). A site's number counts its element's sites in the structure's order.", "The hyperfine field rests on the calculated magnetic order, leaves out its orbital and dipolar parts, and isn't given as a value. At Sb in Pd₂MnSb it was 15% too large (Phys. Rev. C 13, OSTI 7362589).", "The isomer shift is against CaSnO₃ or SnO₂, from the density at the nucleus by a straight line that is fitted to the measured shifts of 27 sites. How well it ranks similar crystals hasn't been tested.", "Spin–orbit coupling is left out, which can move the gradients at and beside In and Sn. In our tests it moved some heavy elements' by next to nothing, and Bi's in Bi₂Se₃ by over half.", "The gradients are those of the magnetic state, whose order, uneven filling of the orbitals or slight distortion can give a site a gradient or an asymmetry that the structure's symmetry forbids.", "The remaining notes are on the crystal's structure and ground state.", "Without a U, r²SCAN+rVV10 can turn an insulating sulfide or selenide with moments into a metal, as r²SCAN did GaV₄S₈ in our tests, though most such metals had no gap in HSE06 either.", "r²SCAN+rVV10 can give a metal moments that are too large, or that the real one lacks, and can choose the wrong order."], "caution": "Some of these results are doubtful; see the notes after them.", "structure": {"cell": {"a": 7.136, "b": 4.065, "c": 7.159, "beta": 109.15}, "sites": [["Mn", "1a", 0, 0, 0], ["In", "1f", 0, 0.5, 0.5], ["Sn", "1e", 0.5, 0.5, 0], ["Sn", "1g", 0.5, 0, 0.5], ["Se", "2m", 0.2348, 0, 0.7571], ["Se", "2n", 0.2259, 0.5, 0.2295]], "relaxed_in": "r²SCAN+rVV10", "starting_structure": "a calculated one from the Alexandria database"}, "values": {"sites": {"Sn1": {"isomer_shift_mm_per_s": 3.57, "quadrupole_splitting_mm_per_s": -0.11, "Vzz_1e21_V_per_m2": 1.27, "asymmetry": 0.38, "Vzz_axis": "at 72° to its shortest bond (to Se)", "contact_hyperfine_field_T": null}, "Sn2": {"isomer_shift_mm_per_s": 3.86, "quadrupole_splitting_mm_per_s": -0.03, "contact_hyperfine_field_T": null}}, "mean_isomer_shift_mm_per_s": 3.71}, "ground_state": {"method": "r²SCAN+rVV10", "program": "dft", "energy_above_hull_meV_per_atom": 98, "magnetic_order": "antiferromagnetic"}, "notes_on_the_results": {"notes": ["At Sn1, a coarser mesh of k-points changes the quadrupole splitting by 0.02 mm/s.", "At Sn1 the calculation gives a contact hyperfine field of zero.", "At Sn2, a coarser mesh of k-points changes the quadrupole splitting by 0.01 mm/s.", "So its gradient, in 10²¹ V/m², isn't given as a value: Vzz = +0.32 at 76° to its shortest bond (to Se) and η = 0.04.", "At Sn2 the calculation gives a contact hyperfine field of zero.", "By Löwdin's projections, Sn1's valence shell holds 1.84 s and 1.84 p electrons, of which the p orbital along the axis of Vzz holds 0.60 electrons, and the two across it 0.62 each on average; Sn2's valence shell holds 1.92 s and 1.63 p electrons, of which the p orbital along the axis of Vzz holds 0.54 electrons, and the two across it 0.54 each on average. These counts move charge from anions to cations, so they compare only between sites with like neighbours, and to about 0.03 electron. In our tests an imbalance of under 0.2 electron followed the gradient poorly. In a few test crystals an s electron was worth about +3.6 mm/s of shift, and a p electron −0.4."]}, "run_times": {"this_property": ["r²SCAN+rVV10 single point with electric field gradients, 2 runs (16 atoms, spin-polarised): 60 s (216 k-points) and 99 s (504 k-points) on 16 vCPUs (AMD EPYC).", "r²SCAN+rVV10 single point (16 atoms, 216 k-points, spin-polarised): 45 s on 16 vCPUs (AMD EPYC).", "Together these used 54 vCPU-minutes."]}}